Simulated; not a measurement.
{"material": "amorphous SiO₂/largely crystalline HfO₂ with an oxide layer of Th, at 3.6×10¹⁴ cations/cm²", "family": "thinner and thicker dipole layers between amorphous silica and largely crystalline hafnia", "design": {"dopant": "Th", "codopant": null, "share": 50, "cations": 4}, "added_cations_1e14_per_cm2": {"Th": 3.63}, "method": "Learned potentials made this structure. NEP89 quenched the two films, and PET-MAD relaxed them, and then, with every mass set to 25 u, melted the middle of the stack at 5000 K, held it at 3200 K for 4.5 ps, cooled it to 1400 K in 9 ps and then to 100 K, and relaxed it. r²SCAN at 500 eV (PAW, Γ point, dipole correction) then relaxed it for up to 12 steps, towards 0.12 eV/Å. Atoms tagged 0 stayed where the potentials put them, and those tagged 2 moved as one body. The undoped stacks' and crystalline oxides' values were calculated beforehand in the DFT code, with the same PAW files. A threshold shift is the vacuum step of a blank, which is the same stack with a layer of HfO₂, less this stack's. The blank's layer has as many cations as this one. What HSE06 adds to the blank is taken from a blank with eight. No cell was tested for whether bonds still join the silica to the hafnia.", "check_against_measurements": "At this dose the method failed its check. With La, Al and Y, mean shifts from the blank were 0.165 V off, where predicting no shift gives 0.166, though the three came out in the measured order. From the stack with no layer, which wasn't the check's zero, they were 0.05 V off. The measured values were interpolated or scaled from other doses, and the other elements and quantities are unchecked at this one. No measured shift was compared for Th.", "limits": "There is no silicon channel, gate metal or fixed charge, and the layer was put at the interface by hand. The potentials have no explicit long-range electrostatics. PET-MAD's energies favour large dipoles more than r²SCAN's do, so it probably exaggerates differences between layers. The slab's free faces can set its gap. The melt's height is fixed by an assumed volume for each oxide, which the added thickness mostly repeats.", "note": "This is one small glass. Its step scatters from glass to glass by 0.6 to 1.2 V, depending on the layer, so only the mean of many is a prediction. A state's shares are as the DFT code divides it among the atoms, and another division would give other shares.", "zero_of_the_shifts": "The blank only adds HfO₂ to HfO₂, which should shift nothing, yet its vacuum step lies 0.21 ± 0.05 V from that of the stack with no layer, for an unknown cause. So the zero of these shifts is unsure by about that much, and those from the blank were mostly more negative than the measured ones.", "threshold_shift_of_all_cells_V": {"mean": -0.391, "standard_error": 0.071, "cells": 128, "mean_from_the_stack_with_no_layer": -0.178}, "r2SCAN": {"vacuum_step_hafnia_less_silica_eV": -1.099, "slab_gap_eV": 3.91, "highest_filled_state_shares": {"O": 0.86, "Si": 0.01, "Hf": 0.02, "Th": 0.11}, "lowest_empty_state_shares": {"O": 0.39, "Si": 0.0, "Hf": 0.61, "Th": 0.0}, "threshold_shift_V": 0.808, "largest_force_left_eV_per_angstrom": 0.118, "dopants": {"Th": {"effective_coordination_number": 5.0, "oxygen_bond_angstrom": 2.303, "share_of_its_oxygens_on_Si": 0.4, "share_of_its_oxygens_on_Hf": 0.4}}, "Si_O_Si_bridges": 43, "oxygens_on_one_Si": 9, "O_O_bonds": 0}, "structure_from_the_learned_potentials": {"cell_angstrom": [10.5, 10.5, 28.0], "elements": "O O O O Si O O Si O Si O Si O O O O O Si Si O O Si Si Si O Si O O O Si O O O Si Si O O O Si O Si O O Si O Si O O Si O O O O O Si O O O O O O Si O Si Si O O O Si O O Si O O Hf O O O O O Hf O Hf Hf O O O Hf Hf O Hf Hf O O Hf Hf O O O O O O O O O Hf O O Hf Hf O O O O O O O Hf O O O Hf Hf Hf O Hf Hf O O O Hf O O O Hf O O O Hf O Hf O Hf O O Th O O Th O Th O O O O Th", "tags": "111010101100111010101010011111110101000001110000000000011001110011110001112212122212112122222111111122121221212212112121112111222212211221112122111111111111", "positions_angstrom": [[2.286, 6.816, 13.01], [8.17, 8.19, 9.864], [7.797, 4.819, 14.806], [5.884, 2.443, 5.521], [0.986, 1.117, 11.505], [0.564, 1.267, 5.436], [7.168, 1.984, 11.919], [8.22, 1.629, 8.321], [8.788, 5.8, 9.163], [2.079, 5.324, 10.168], [4.979, 0.571, 7.286], [3.121, 4.092, 7.703], [5.367, 0.026, 12.433], [0.232, 8.784, 9.793], [0.187, 0.05, 14.181], [8.508, 2.124, 5.281], [9.465, 9.233, 12.041], [9.2, 8.319, 5.898], [1.564, 8.251, 9.042], [8.0, 7.351, 5.292], [5.644, 0.856, 9.935], [5.835, 0.018, 8.539], [9.543, 8.227, 10.795], [1.862, 1.843, 8.798], [3.276, 1.653, 5.652], [4.358, 7.98, 9.028], [8.597, 1.993, 9.804], [3.129, 5.008, 8.994], [0.572, 4.704, 10.1], [8.956, 3.74, 15.208], [8.932, 4.024, 11.338], [1.824, 6.908, 9.977], [7.012, 6.582, 7.569], [9.595, 5.294, 10.484], [3.934, 6.487, 6.19], [3.014, 8.977, 9.308], [9.583, 1.3, 7.518], [5.411, 6.386, 5.496], [4.66, 1.943, 6.47], [0.157, 7.94, 5.249], [6.974, 6.236, 5.968], [1.719, 10.293, 11.998], [3.066, 2.249, 9.833], [8.594, 2.428, 11.33], [1.915, 0.639, 7.706], [9.534, 1.0, 5.914], [1.792, 3.168, 7.835], [2.84, 7.321, 5.331], [8.152, 7.243, 8.529], [7.395, 0.229, 8.133], [2.162, 9.77, 5.445], [4.149, 7.168, 7.632], [7.429, 4.682, 5.649], [3.195, 5.057, 6.416], [1.643, 8.293, 5.828], [4.64, 2.516, 11.804], [4.565, 7.278, 10.436], [9.048, 9.944, 5.647], [7.467, 2.858, 7.563], [9.765, 6.687, 11.342], [2.83, 4.538, 11.396], [5.701, 1.298, 11.519], [4.41, 3.12, 7.56], [1.981, 0.748, 6.061], [3.167, 2.931, 11.331], [0.747, 1.388, 9.913], [5.605, 8.958, 8.706], [1.88, 2.322, 12.18], [7.337, 3.072, 5.955], [9.196, 7.953, 7.501], [1.437, 8.235, 7.425], [9.434, 10.377, 13.212], [3.908, 0.78, 18.509], [2.318, 0.508, 16.594], [2.211, 0.621, 22.323], [0.459, 7.02, 22.748], [5.567, 3.505, 16.95], [2.215, 9.868, 20.739], [5.722, 0.959, 16.617], [5.712, 9.875, 20.736], [9.21, 0.622, 22.321], [5.712, 7.348, 20.936], [9.33, 10.131, 18.675], [5.711, 0.625, 22.32], [6.037, 6.303, 17.548], [5.564, 8.888, 17.016], [5.711, 2.098, 20.93], [7.263, 2.341, 17.036], [7.462, 8.462, 21.219], [7.462, 4.58, 22.693], [5.711, 5.875, 22.324], [0.463, 3.208, 21.221], [3.963, 4.579, 22.696], [2.57, 3.695, 16.786], [7.488, 7.73, 17.24], [2.191, 0.402, 14.612], [7.637, 0.831, 18.361], [3.965, 3.374, 19.109], [9.038, 3.706, 16.917], [7.987, 10.33, 13.844], [0.461, 4.578, 22.693], [9.212, 7.343, 20.927], [8.119, 2.284, 15.248], [7.464, 7.022, 22.746], [4.157, 4.619, 13.962], [7.462, 3.212, 21.219], [2.211, 7.341, 20.933], [0.834, 6.54, 15.708], [3.96, 8.46, 21.223], [9.422, 4.653, 18.616], [7.462, 9.83, 22.694], [0.46, 9.827, 22.69], [7.418, 3.714, 18.952], [2.212, 2.091, 20.932], [4.066, 8.799, 19.112], [7.377, 8.792, 19.033], [3.959, 7.02, 22.751], [5.504, 4.665, 18.625], [9.213, 2.094, 20.932], [9.272, 8.909, 17.046], [0.725, 5.827, 18.458], [2.197, 4.431, 18.604], [3.961, 3.211, 21.221], [4.038, 7.461, 17.444], [3.723, 5.872, 18.616], [2.155, 10.083, 18.518], [2.211, 5.871, 22.325], [5.711, 4.626, 20.738], [3.961, 1.771, 22.747], [3.963, 9.829, 22.696], [3.829, 2.058, 16.75], [7.46, 1.772, 22.745], [9.209, 9.871, 20.736], [3.867, 6.557, 15.715], [5.649, 10.217, 18.541], [9.212, 4.62, 20.735], [0.461, 1.769, 22.751], [0.456, 0.658, 18.539], [0.301, 7.451, 17.325], [3.505, 9.518, 14.29], [9.211, 5.874, 22.319], [0.467, 3.414, 19.125], [0.462, 8.457, 21.218], [2.214, 4.62, 20.74], [8.902, 6.413, 17.766], [2.056, 5.157, 14.539], [9.792, 1.363, 12.081], [10.402, 3.901, 14.558], [5.97, 9.624, 14.509], [2.194, 8.39, 17.317], [5.773, 5.81, 14.591], [3.466, 1.881, 14.8], [5.338, 7.749, 13.336], [7.112, 7.772, 15.299], [0.4, 8.669, 19.128], [3.45, 8.348, 12.187]]}, "structure_after_r2SCAN": {"cell_angstrom": [10.5, 10.5, 28.0], "elements": "O O O O Si O O Si O Si O Si O O O O O Si Si O O Si Si Si O Si O O O Si O O O Si Si O O O Si O Si O O Si O Si O O Si O O O O O Si O O O O O O Si O Si Si O O O Si O O Si O O Hf O O O O O Hf O Hf Hf O O O Hf Hf O Hf Hf O O Hf Hf O O O O O O O O O Hf O O Hf Hf O O O O O O O Hf O O O Hf Hf Hf O Hf Hf O O O Hf O O O Hf O O O Hf O Hf O Hf O O Th O O Th O Th O O O O Th", "tags": "111010101100111010101010011111110101000001110000000000011001110011110001112212122212112122222111111122121221212212112121112111222212211221112122111111111111", "positions_angstrom": [[2.08, 6.934, 12.789], [8.142, 8.211, 9.846], [7.672, 5.027, 14.515], [5.884, 2.443, 5.521], [0.883, 1.22, 11.475], [0.564, 1.267, 5.436], [7.084, 2.08, 11.845], [8.22, 1.629, 8.321], [8.792, 5.821, 9.147], [2.052, 5.362, 10.142], [4.979, 0.571, 7.286], [3.121, 4.092, 7.703], [5.256, 0.092, 12.272], [0.218, 8.841, 9.796], [0.043, 0.153, 14.153], [8.508, 2.124, 5.281], [9.406, 9.307, 12.003], [9.2, 8.319, 5.898], [1.537, 8.292, 9.031], [8.0, 7.351, 5.292], [5.618, 0.964, 9.852], [5.835, 0.018, 8.539], [9.51, 8.277, 10.781], [1.862, 1.843, 8.798], [3.276, 1.653, 5.652], [4.332, 7.983, 9.023], [8.588, 2.042, 9.787], [3.113, 5.015, 8.985], [0.547, 4.733, 10.099], [8.809, 3.965, 14.978], [8.88, 4.093, 11.324], [1.778, 6.927, 9.894], [7.012, 6.582, 7.569], [9.58, 5.341, 10.484], [3.934, 6.487, 6.19], [2.994, 9.007, 9.306], [9.583, 1.3, 7.518], [5.411, 6.386, 5.496], [4.66, 1.943, 6.47], [0.157, 7.94, 5.249], [6.974, 6.236, 5.968], [1.63, 10.425, 12.025], [3.035, 2.258, 9.852], [8.526, 2.508, 11.3], [1.915, 0.639, 7.706], [9.534, 1.0, 5.914], [1.792, 3.168, 7.835], [2.84, 7.321, 5.331], [8.152, 7.243, 8.529], [7.395, 0.229, 8.133], [2.162, 9.77, 5.445], [4.149, 7.168, 7.632], [7.429, 4.682, 5.649], [3.195, 5.057, 6.416], [1.643, 8.293, 5.828], [4.583, 2.594, 11.78], [4.497, 7.257, 10.414], [9.048, 9.944, 5.647], [7.467, 2.858, 7.563], [9.739, 6.742, 11.327], [2.791, 4.596, 11.375], [5.636, 1.393, 11.428], [4.41, 3.12, 7.56], [1.981, 0.748, 6.061], [3.105, 2.996, 11.33], [0.705, 1.421, 9.876], [5.584, 8.97, 8.743], [1.776, 2.426, 12.142], [7.337, 3.072, 5.955], [9.196, 7.953, 7.501], [1.437, 8.235, 7.425], [9.323, 10.466, 13.158], [3.696, 1.119, 18.284], [2.137, 0.803, 16.372], [1.99, 1.003, 22.081], [0.237, 7.402, 22.505], [5.374, 3.858, 16.68], [1.993, 10.25, 20.496], [5.529, 1.282, 16.436], [5.491, 10.257, 20.493], [8.989, 1.004, 22.079], [5.49, 7.73, 20.694], [9.132, 10.471, 18.426], [5.49, 1.007, 22.077], [5.823, 6.606, 17.302], [5.357, 9.193, 16.796], [5.49, 2.48, 20.687], [7.071, 2.673, 16.829], [7.241, 8.844, 20.977], [7.241, 4.961, 22.45], [5.49, 6.256, 22.082], [0.242, 3.589, 20.979], [3.741, 4.961, 22.453], [2.382, 3.992, 16.55], [7.287, 8.04, 17.072], [2.066, 0.565, 14.392], [7.434, 1.169, 18.153], [3.756, 3.717, 18.874], [8.836, 4.038, 16.685], [7.854, 10.502, 13.702], [0.24, 4.959, 22.45], [8.991, 7.725, 20.684], [7.971, 2.513, 15.075], [7.243, 7.404, 22.504], [3.999, 4.801, 13.886], [7.241, 3.594, 20.976], [1.99, 7.722, 20.691], [0.574, 6.874, 15.433], [3.739, 8.842, 20.981], [9.225, 4.983, 18.377], [7.24, 10.212, 22.452], [0.239, 10.209, 22.447], [7.2, 4.045, 18.712], [1.99, 2.472, 20.689], [3.842, 9.139, 18.872], [7.15, 9.139, 18.822], [3.738, 7.402, 22.509], [5.283, 4.988, 18.379], [8.991, 2.475, 20.689], [9.036, 9.23, 16.816], [0.529, 6.141, 18.153], [1.99, 4.757, 18.358], [3.74, 3.593, 20.978], [3.803, 7.786, 17.206], [3.511, 6.201, 18.38], [1.932, 10.416, 18.275], [1.99, 6.253, 22.082], [5.49, 5.008, 20.495], [3.739, 2.152, 22.505], [3.741, 10.211, 22.454], [3.639, 2.342, 16.483], [7.239, 2.154, 22.502], [8.988, 10.253, 20.494], [3.61, 6.82, 15.528], [5.432, 10.56, 18.31], [8.991, 5.002, 20.493], [0.24, 2.151, 22.508], [0.247, 1.002, 18.281], [0.084, 7.774, 17.041], [3.376, 9.669, 14.173], [8.99, 6.255, 22.076], [0.265, 3.758, 18.892], [0.241, 8.839, 20.976], [1.992, 5.001, 20.498], [8.689, 6.742, 17.589], [1.882, 5.384, 14.399], [9.716, 1.445, 12.039], [10.279, 4.075, 14.37], [5.816, 9.821, 14.38], [1.97, 8.705, 17.082], [5.607, 5.991, 14.536], [3.344, 2.052, 14.557], [5.181, 7.915, 13.252], [6.964, 8.01, 15.136], [0.184, 9.019, 18.884], [3.349, 8.44, 12.105]]}, "run_times": ["melt and quench of 2 cells with the learned potential PET-MAD, 64 runs (156 atoms): 2,173 to 4,870 s each on 4 vCPUs (AMD EPYC, Intel Xeon).", "r²SCAN relaxation, 128 runs (156 atoms): 116 to 802 s each on 16 vCPUs (AMD EPYC, Intel Xeon).", "HSE06 single point, 4 runs (156 atoms): 356 to 681 s each on 16 vCPUs (AMD EPYC, Intel Xeon)."]}